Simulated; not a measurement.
{"title": "Electromigration barriers: the Si adatom on reconstructed PdSi(001)", "crystal": {"formula": "PdSi", "structure": "MnP type", "space group": "Pnma (62)", "r²SCAN conventional cell's edges in Å, and its angles": [5.583, 3.45, 6.13, 90.0, 90.0, 90.0]}, "face": "A bare cut that is reconstructed in two of its own cells, with periods of 6.9 and 5.6 Å, at 0° and 90° to [010]. That is the lowest such form that was found, 0.19 J/m² under the relaxed ideal cut in r²SCAN, without spin. The learned potentials PET-MAD and PET-OMat, and our earlier runs of defects on this face, proposed such forms, and DFT relaxed the likely ones. A wider reconstruction, or another cut or composition, may be lower still. It has Si outermost. The face was chosen before that search, among relaxed ideal cuts. Of this plane's 4 cuts this was the lowest in r²SCAN, at the exact composition. Those cuts are all between whole layers. A face with only part of its top layer wasn't among them, and can be lower.", "method": "Plane-wave PAW DFT, in a periodic slab of 208 atoms, 9.4 Å thick, with its lowest layers held, about 15 Å of vacuum and a dipole correction, at the perfect crystal's lattice at 0 K, with no spin–orbit coupling or zero-point energy. The learned potential PET-MAD proposed the starting structures, and gives none of the values. Structures and vibrations are r²SCAN's, without spin, with 0.25 eV of Gaussian smearing and k-points about 0.18 Å⁻¹ apart. Energies are single points on an interpolated mesh that is twice as fine, extrapolated from 0.15 eV of smearing to none, each with a search for lower electronic and magnetic states at 0.28 Å⁻¹. PBEsol and RPBE take those structures, scaled to their own volumes of the crystal. The smooth cutoff's middle is 390 eV in r²SCAN and 360 eV in the others. In our usual cell, of 104 sites, the defect came too near its own image, so the whole search was repeated in this wider one. Forms or routes that had seemed lower in a narrower cell were then tried in this one by DFT, where they fitted. The runs below include every cell's, and our tests of size began from the usual cells. The chemical potentials come from a bulk cell of 96 sites. The vibrations of form 2, form 3, form 4, the saddle of hop 2, the saddle of hop 6, the saddle of hop 9, the saddle of hop 14, the saddle of hop 15, the saddle of hop 16, the saddle of hop 18, the saddle of hop 19, the saddle of hop 20, the saddle of hop 21, the saddle of hop 22, the saddle of hop 23, the saddle of hop 26, the saddle of hop 27, the saddle of hop 28 and the saddle of hop 30 were run separately, in 1029 minutes on an H100, and aren't among its listed runs.", "lab_check": "This method missed its lab check. The main method differed from 11 measured barriers of a metal's own adatom, on faces of Al, Cu, Ir, Rh and W, by 22% on average (9 too high), and gave no value for 1 more. Our limit for passing is 20%. Vacancies, formation energies and compounds' faces are unchecked.", "our_tests": "In r²SCAN, on pure metals, larger slabs moved 47 defects' easiest barriers on average by 5% of their mean size (0.29 eV at most, and 8 by over 10%), their formation energies by 10% (0.22 eV, and 22), and 39 activation energies by 4% (0.28 eV, and 7). Denser k-points moved barriers and activation energies by under 1% on average, and δD's prefactor by up to twofold. Compounds' faces weren't tested so. A search can miss a lower form or route. ", "about": "As this defect travels it carries 1 Si atom with it. A migration barrier is the highest saddle of the lowest route found on which the defect advances without end, over the lowest form that has the same atoms, which needn't lie on that route. How much it carries depends on its number too, so the activation energy adds its formation energy, with atoms taken from or given to the bulk. That is an effective energy at 300 °C, with the chemical potentials that the bulk's single defects set at the exact composition. δD is its number per area in equilibrium, with its vibrations' entropy, times its diffusion coefficient and an atom's volume, on a terrace with no steps or thermal expansion. Neither δD nor the activation energy is given where it forms for under 0.15 eV in this slab, since a face with so cheap a defect wouldn't stay in this form. Rates are from classical harmonic transition-state theory, with the forms in equilibrium with each other, and are poor for barriers under about 0.15 eV. All methods use r²SCAN's vibrations of all the free atoms, in which any mode under 0.7 THz counts as that, but for a saddle's unstable one. Diffusion is that of a walk on the listed hops. A hop with no prefactor of its own takes that of r²SCAN's limiting one, and a form with no vibrations of its own takes the entropy of r²SCAN's lowest. The walk's count of parallel paths can be threefold off. The temperatures stand for a working chip, an accelerated test and the hottest step in making its wiring, at zero pressure. The current's force isn't calculated here. Lengths are in Å, volumes in Å³, charges in e and moments in μB. Bader charges are rough, and are left out where the program found their basins unstable.", "search": {"about": "The potential tried the extra atom's hops, alone and in exchange with a neighbour. The defect could have at most two further misplaced atoms or empty sites, within about 5 Å, and no deeper than 1.6 Å, not counting any rise of the reconstruction. That width left out its displaced neighbours. It sought no saddle over 7 eV. r²SCAN screened the likely hops by single points, and refined the lowest routes by climbing-image elastic bands.", "on the potential": {"forms": 64, "elastic bands": 1184}, "in r²SCAN": {"single points": 53, "relaxations": 30, "elastic bands": 34}}, "supercell": [[13.8002, -11.1664, 0.0], [13.8002, 11.1664, 0.0], [0.0, 0.0, 24.0]], "top layers of the clean face, in r²SCAN": {"Si": {"mean Bader charge": 0.26}}, "forms, with energies over each method's lowest": [{"form": 1, "energy, eV": {"r²SCAN": 0.0, "PBEsol": 0.07, "RPBE": 0.01}, "in r²SCAN": {"parts": [{"part": "Si adatom", "height over the top": -1.06, "straight beneath": "Si, 6.2 down", "neighbours": {"Si": "1 at 2.34, 1 at 2.39, 1 at 2.88", "Pd": "1 at 2.42, 1 at 2.54, 1 at 2.59, 1 at 2.77"}, "Bader charge": 0.18}], "dumbbell": "Si and Si share Si's site, 2.34 Å apart.", "other atoms far off any site, with that distance": [["Si", 1.8], ["Si", 1.29], ["Si", 1.16], ["Si", 1.06], ["Si", 0.64], ["Si", 0.6]], "structure": {"elements, in order": "Si48Pd48Si65Pd48", "positions": [[14.6627, -6.5655, 6.5], [18.1128, -6.5655, 6.5], [14.6627, -9.3571, 8.6793], [4.3126, 1.8093, 8.6793], [16.3877, -7.3925, 9.5653], [6.0376, 3.7739, 9.5653], [7.7626, -0.9823, 6.5], [11.2127, -0.9823, 6.5], [7.7626, -3.7739, 8.6793], [11.2127, -3.7739, 8.6793], [9.4876, -1.8093, 9.5653], [12.9377, -1.8093, 9.5653], [7.7626, 4.6009, 6.5], [11.2127, 4.6009, 6.5], [7.7626, 1.8093, 8.6793], [11.2127, 1.8093, 8.6793], [9.4876, 3.7739, 9.5653], [12.9377, 3.7739, 9.5653], [21.5627, -0.9823, 6.5], [25.0128, -0.9823, 6.5], [21.5627, -3.7739, 8.6793], [11.2127, 7.3925, 8.6793], [23.2877, -1.8093, 9.5653], [12.9377, 9.3571, 9.5653], [14.6627, -0.9823, 6.5], [18.1128, -0.9823, 6.5], [14.6627, -3.7739, 8.6793], [18.1128, -3.7739, 8.6793], [16.3877, -1.8093, 9.5653], [19.8378, -1.8093, 9.5653], [14.6627, 4.6009, 6.5], [18.1128, 4.6009, 6.5], [14.6627, 1.8093, 8.6793], [18.1128, 1.8093, 8.6793], [16.3877, 3.7739, 9.5653], [19.8378, 3.7739, 9.5653], [14.6627, 10.1841, 6.5], [4.3126, -0.9823, 6.5], [14.6627, 7.3925, 8.6793], [18.1128, 7.3925, 8.6793], [2.5875, -1.8093, 9.5653], [6.0376, -1.8093, 9.5653], [21.5627, 4.6009, 6.5], [11.2127, -6.5655, 6.5], [21.5627, 1.8093, 8.6793], [25.0128, 1.8093, 8.6793], [9.4876, -7.3925, 9.5653], [12.9377, -7.3925, 9.5653], [16.3877, -8.3583, 7.2284], [6.0376, 2.8081, 7.2284], [2.5875, 0.0165, 7.9509], [6.0376, 0.0165, 7.9509], [0.8625, -0.0165, 10.2937], [4.3126, -0.0165, 10.2937], [9.4876, -2.7751, 7.2284], [12.9377, -2.7751, 7.2284], [9.4876, -5.5667, 7.9509], [12.9377, -5.5667, 7.9509], [7.7626, -5.5997, 10.2937], [11.2127, -5.5997, 10.2937], [9.4876, 2.8081, 7.2284], [12.9377, 2.8081, 7.2284], [9.4876, 0.0165, 7.9509], [12.9377, 0.0165, 7.9509], [7.7626, -0.0165, 10.2937], [11.2127, -0.0165, 10.2937], [23.2877, -2.7751, 7.2284], [12.9377, 8.3913, 7.2284], [9.4876, 5.5997, 7.9509], [12.9377, 5.5997, 7.9509], [7.7626, 5.5667, 10.2937], [11.2127, 5.5667, 10.2937], [16.3877, -2.7751, 7.2284], [19.8378, -2.7751, 7.2284], [16.3877, -5.5667, 7.9509], [19.8378, -5.5667, 7.9509], [14.6627, -5.5997, 10.2937], [18.1128, -5.5997, 10.2937], [16.3877, 2.8081, 7.2284], [19.8378, 2.8081, 7.2284], [16.3877, 0.0165, 7.9509], [19.8378, 0.0165, 7.9509], [14.6627, -0.0165, 10.2937], [18.1128, -0.0165, 10.2937], [16.3877, 8.3913, 7.2284], [6.0376, -2.7751, 7.2284], [16.3877, 5.5997, 7.9509], [19.8378, 5.5997, 7.9509], [14.6627, 5.5667, 10.2937], [18.1128, 5.5667, 10.2937], [23.2877, 2.8081, 7.2284], [12.9377, -8.3583, 7.2284], [23.2877, 0.0165, 7.9509], [26.7378, 0.0165, 7.9509], [21.5627, -0.0165, 10.2937], [25.0128, -0.0165, 10.2937], [2.5944, 1.008, 11.7723], [6.0028, 0.9813, 11.7516], [14.7074, -6.5022, 12.7299], [18.0785, -6.7067, 12.6043], [1.0322, 0.0814, 16.2158], [2.7618, 1.7244, 15.6553], [18.9384, -9.4907, 15.6609], [6.4708, 3.6163, 15.6882], [9.4846, -4.5744, 11.7847], [12.9347, -4.6067, 11.7148], [7.7533, -0.9985, 12.5582], [11.1649, -1.0496, 12.7343], [7.9684, -5.3375, 15.5658], [11.1783, -3.7458, 14.7087], [7.6377, -1.7255, 15.0971], [13.1817, -3.8386, 15.8976], [9.4886, 0.9784, 11.7442], [12.9213, 0.9525, 11.7551], [7.7805, 4.556, 12.7754], [11.201, 4.5505, 12.6207], [7.1875, 0.2268, 16.3786], [11.2084, 1.5795, 14.7447], [7.9008, 1.9511, 14.8821], [13.2021, 1.7381, 15.9398], [9.4595, 6.5692, 11.8229], [12.9273, 6.5398, 11.7503], [21.6213, -0.9566, 12.6794], [25.103, -1.0843, 12.6974], [7.7853, 5.5459, 15.6888], [11.1648, 7.3462, 14.748], [21.4435, -1.9881, 15.0836], [13.2312, 7.4863, 15.8194], [16.3796, -4.5794, 11.7763], [19.8515, -4.6507, 11.7566], [14.776, -0.9605, 12.663], [18.1647, -1.1068, 12.6538], [14.7145, -5.5735, 15.3475], [18.1103, -3.7462, 14.7692], [14.5484, -2.0894, 15.0582], [20.1399, -3.7701, 15.8845], [16.3751, 1.0051, 11.7872], [19.8362, 0.9519, 11.7464], [14.7168, 4.6273, 12.7047], [18.1453, 4.4718, 12.6519], [14.8598, 0.0788, 15.6783], [18.083, 1.8377, 14.7102], [14.4789, 3.5231, 15.059], [20.0371, 1.8262, 15.942], [16.3954, 6.5582, 11.7993], [6.0306, -4.599, 11.754], [14.6396, 10.1245, 12.5538], [4.3089, -1.0213, 12.7191], [14.7988, 5.7201, 15.6038], [18.1023, 7.3912, 14.7643], [14.6692, 9.2601, 15.0374], [6.3732, -3.6168, 15.7996], [23.2757, 0.9712, 11.7987], [12.9677, -10.1833, 11.762], [21.6309, 4.6693, 12.6861], [11.2387, -7.1844, 13.064], [21.715, 0.1987, 15.6511], [25.0337, 1.8153, 14.6546], [21.2915, 3.6412, 15.1388], [13.115, -9.4131, 15.9739], [1.0187, 3.2983, 15.4405], [14.6792, -8.3903, 10.963], [4.2752, 2.7361, 10.987], [16.2736, -8.3168, 13.3607], [6.024, 2.8025, 13.316], [2.505, -0.0153, 13.9428], [6.0758, 0.0611, 14.0149], [7.7782, -2.8411, 10.9957], [11.1956, -2.8198, 11.0291], [9.4039, -2.69, 13.4431], [12.991, -2.7614, 13.2909], [9.7839, -5.5325, 13.9931], [12.7041, -5.5604, 13.9291], [7.7721, 2.7794, 11.0116], [11.2212, 2.7553, 10.9762], [9.5929, 2.7719, 13.3613], [12.8757, 2.7978, 13.3119], [9.3795, 0.0555, 14.069], [12.9381, -0.0183, 13.9857], [21.5985, -2.8213, 10.9986], [11.1805, 8.3424, 11.0266], [23.2091, -2.7324, 13.4649], [12.9965, 8.3757, 13.3072], [9.6133, 5.5956, 14.0813], [12.832, 5.5991, 14.003], [14.6922, -2.8198, 11.0021], [18.1048, -2.8383, 11.0052], [16.3448, -2.7119, 13.4345], [19.9224, -2.7945, 13.2969], [16.6522, -5.4854, 14.0228], [19.6445, -5.6232, 14.0264], [14.661, 2.772, 11.0134], [18.0992, 2.7412, 11.0105], [16.2958, 2.8652, 13.4333], [19.9225, 2.8129, 13.2896], [16.6367, 0.0752, 14.0364], [19.7624, 0.0301, 14.0116], [14.6848, 8.3071, 10.9868], [4.302, -2.8089, 11.0174], [16.3633, 8.4248, 13.4169], [6.0694, -2.7283, 13.2974], [16.6465, 5.6481, 14.0689], [19.7425, 5.619, 14.0106], [21.5893, 2.7654, 10.9902], [11.1943, -8.425, 11.0206], [23.0181, 2.7965, 13.5151], [13.2698, -8.4191, 13.4214], [23.5256, 0.0577, 14.0454], [26.8312, -0.0089, 14.0444]]}}}, {"form": 2, "energy, eV": {"r²SCAN": 0.0, "PBEsol": 0.0, "RPBE": 0.0}, "in r²SCAN": {"parts": [{"part": "Si adatom", "height over the top": -0.06, "straight beneath": "no atom", "neighbours": {"Si": "1 at 2.30, 1 at 2.35, 1 at 2.39", "Pd": "1 at 2.58, 1 at 2.65"}}], "other atoms far off any site, with that distance": [["Si", 1.67], ["Si", 1.39], ["Si", 0.8]], "its vibrations' entropy over form 1's, in k": 0.3, "its share of these defects at 300 °C": 0.3}}, {"form": 3, "energy, eV": {"r²SCAN": 0.02, "PBEsol": 0.04, "RPBE": 0.01}, "in r²SCAN": {"parts": [{"part": "Si adatom", "height over the top": -1.06, "straight beneath": "Si, 6.2 down", "neighbours": {"Si": "1 at 2.34, 1 at 2.39, 1 at 2.91", "Pd": "1 at 2.42, 1 at 2.54, 1 at 2.59, 1 at 2.75"}}], "dumbbell": "Si and Si share Si's site, 2.34 Å apart.", "other atoms far off any site, with that distance": [["Si", 1.82], ["Si", 1.29], ["Si", 1.2], ["Si", 1.06]], "its vibrations' entropy over form 1's, in k": 1.0, "its share of these defects at 300 °C": 0.43}}, {"form": 4, "energy, eV": {"r²SCAN": 0.05, "PBEsol": 0.23, "RPBE": 0.11}, "in r²SCAN": {"parts": [{"part": "Si adatom", "height over the top": -0.28, "straight beneath": "no atom", "neighbours": {"Si": "1 at 2.34, 1 at 2.37, 1 at 2.39", "Pd": "1 at 2.53, 1 at 2.61"}}], "other atoms far off any site, with that distance": [["Si", 1.6], ["Si", 0.96], ["Si", 0.88], ["Si", 0.82], ["Si", 0.69], ["Si", 0.63], ["Si", 0.61]], "its vibrations' entropy over form 1's, in k": -1.1, "its share of these defects at 300 °C": 0.03}}, {"form": 5, "energy, eV": {"r²SCAN": 0.22, "PBEsol": 0.29, "RPBE": 0.14}, "in r²SCAN": {"parts": [{"part": "Si adatom", "height over the top": 0.1, "straight beneath": "no atom", "neighbours": {"Si": "1 at 2.29, 1 at 2.35, 1 at 2.37", "Pd": "1 at 2.65, 1 at 2.82"}}]}}, {"form": 6, "energy, eV": {"r²SCAN": 0.31, "PBEsol": 0.26, "RPBE": 0.26}, "in r²SCAN": {"parts": [{"part": "Si adatom", "height over the top": 0.04, "straight beneath": "no atom", "neighbours": {"Si": "1 at 2.29, 1 at 2.36, 1 at 2.39", "Pd": "1 at 2.65, 1 at 2.80"}}], "other atoms far off any site, with that distance": [["Si", 1.72], ["Si", 1.49], ["Si", 0.81]]}}, {"form": 7, "energy, eV": {"r²SCAN": 0.43, "PBEsol": 0.44, "RPBE": 0.33}, "in r²SCAN": {"parts": [{"part": "Si adatom", "height over the top": 0.05, "straight beneath": "no atom", "neighbours": {"Si": "1 at 2.28, 1 at 2.37, 1 at 2.41", "Pd": "1 at 2.66, 1 at 2.80"}}], "other atoms far off any site, with that distance": [["Si", 1.65], ["Si", 0.95], ["Si", 0.64]]}}, {"form": 8, "energy, eV": {"r²SCAN": 0.51, "PBEsol": 0.36, "RPBE": 0.44}, "in r²SCAN": {"parts": [{"part": "Si adatom", "height over the top": -0.6, "straight beneath": "no atom", "neighbours": {"Si": "1 at 2.31, 1 at 2.34, 1 at 2.89", "Pd": "1 at 2.49, 1 at 2.63, 1 at 2.82, 1 at 2.95"}}], "other atoms far off any site, with that distance": [["Si", 1.69], ["Si", 1.25], ["Si", 0.84]]}}, {"form": 9, "energy, eV": {"r²SCAN": 0.6, "PBEsol": 0.45, "RPBE": 0.54}, "in r²SCAN": {"parts": [{"part": "Si adatom", "height over the top": -0.27, "straight beneath": "Si, 6.1 down", "neighbours": {"Si": "1 at 2.39, 1 at 2.42, 1 at 2.82", "Pd": "1 at 2.47, 1 at 2.54"}}], "dumbbell": "Si and Si share Si's site, 2.39 Å apart. Si and Si share Si's site, 3.64 Å apart.", "other atoms far off any site, with that distance": [["Si", 1.68], ["Si", 1.53], ["Si", 0.86]]}}, {"form": 10, "energy, eV": {"r²SCAN": 0.65, "PBEsol": 0.46, "RPBE": 0.59}, "in r²SCAN": {"parts": [{"part": "Si adatom", "height over the top": -0.96, "straight beneath": "no atom", "neighbours": {"Si": "1 at 2.31, 1 at 2.56", "Pd": "1 at 2.39, 1 at 2.53, 1 at 2.56, 1 at 2.66"}}], "other atoms far off any site, with that distance": [["Si", 1.7], ["Si", 1.5], ["Si", 0.83]]}}, {"form": 11, "energy, eV": {"r²SCAN": 0.69, "PBEsol": 0.61, "RPBE": 0.56}, "in r²SCAN": {"parts": [{"part": "Si adatom", "height over the top": 0.97, "straight beneath": "no atom", "neighbours": {"Si": "1 at 2.34, 2 at 2.36", "Pd": "1 at 2.75"}}], "other atoms far off any site, with that distance": [["Si", 1.77], ["Si", 1.5], ["Si", 1.11], ["Si", 0.87]]}}, {"form": 12, "energy, eV": {"r²SCAN": 0.71, "PBEsol": 0.39, "RPBE": 0.62}, "in r²SCAN": {"parts": [{"part": "Si adatom", "height over the top": -0.52, "straight beneath": "no atom", "neighbours": {"Si": "1 at 2.36, 1 at 2.43, 1 at 2.88", "Pd": "1 at 2.41, 1 at 2.57, 1 at 2.82"}}], "other atoms far off any site, with that distance": [["Si", 1.48], ["Si", 1.38], ["Si", 1.18]]}}, {"form": 13, "energy, eV": {"r²SCAN": 0.74, "PBEsol": 0.66, "RPBE": 0.64}, "in r²SCAN": {"parts": [{"part": "Si adatom", "height over the top": 1.1, "straight beneath": "no atom", "neighbours": {"Si": "1 at 2.32, 2 at 2.42"}}], "dumbbell": "Si and Si share Si's site, 2.41 Å apart.", "other atoms far off any site, with that distance": [["Si", 1.88], ["Si", 1.52], ["Si", 0.79]]}}, {"form": 14, "energy, eV": {"r²SCAN": 0.74, "PBEsol": 0.65, "RPBE": 0.56}, "in r²SCAN": {"parts": [{"part": "Si adatom", "height over the top": -1.04, "straight beneath": "Si, 6.2 down", "neighbours": {"Si": "1 at 2.31, 1 at 2.37, 1 at 2.91", "Pd": "1 at 2.45, 1 at 2.53, 1 at 2.60, 1 at 2.64"}}], "dumbbell": "Si and Si share Si's site, 2.31 Å apart.", "other atoms far off any site, with that distance": [["Si", 1.29], ["Si", 0.99], ["Si", 0.85]]}}, {"form": 15, "energy, eV": {"r²SCAN": 0.77, "PBEsol": 0.58, "RPBE": 0.67}, "in r²SCAN": {"parts": [{"part": "Si adatom", "height over the top": -0.25, "straight beneath": "Si, 6.1 down", "neighbours": {"Si": "1 at 2.39, 2 at 2.47", "Pd": "1 at 2.46, 1 at 2.58"}}], "other atoms far off any site, with that distance": [["Si", 1.75], ["Si", 1.51], ["Si", 0.85]]}}, {"form": 16, "energy, eV": {"r²SCAN": 0.79, "PBEsol": 0.53, "RPBE": 0.71}, "in r²SCAN": {"parts": [{"part": "Si adatom", "height over the top": 0.3, "straight beneath": "no atom", "neighbours": {"Si": "1 at 2.28, 1 at 2.36, 1 at 2.42", "Pd": "2 at 2.73"}}], "other atoms far off any site, with that distance": [["Si", 1.61], ["Si", 1.49], ["Si", 1.31], ["Si", 0.83], ["Si", 0.63]]}}, {"form": 17, "energy, eV": {"r²SCAN": 0.83, "PBEsol": 0.56, "RPBE": 0.8}, "in r²SCAN": {"parts": [{"part": "Si adatom", "height over the top": -1.1, "straight beneath": "no atom", "neighbours": {"Si": "1 at 2.36, 1 at 2.53", "Pd": "2 at 2.45, 1 at 2.56, 1 at 2.61"}}], "other atoms far off any site, with that distance": [["Si", 1.65], ["Si", 1.54], ["Si", 1.5], ["Si", 1.05], ["Si", 0.98], ["Si", 0.7]]}}, {"form": 18, "energy, eV": {"r²SCAN": 0.87, "PBEsol": 0.69, "RPBE": 0.77}, "in r²SCAN": {"parts": [{"part": "Si adatom", "height over the top": 0.21, "straight beneath": "Pd, 5.9 down", "neighbours": {"Si": "1 at 2.36, 1 at 2.45", "Pd": "1 at 2.55, 1 at 2.58"}}], "other atoms far off any site, with that distance": [["Si", 1.71], ["Si", 1.41], ["Si", 1.19]]}}, {"form": 19, "energy, eV": {"r²SCAN": 0.88, "PBEsol": 0.73, "RPBE": 0.68}, "in r²SCAN": {"parts": [{"part": "Si adatom", "height over the top": -0.31, "straight beneath": "no atom", "neighbours": {"Si": "1 at 2.33, 1 at 2.36", "Pd": "1 at 2.42, 1 at 2.63"}}], "other atoms far off any site, with that distance": [["Si", 1.52], ["Si", 1.22], ["Si", 0.7], ["Si", 0.68]]}}, {"form": 20, "energy, eV": {"r²SCAN": 0.91, "PBEsol": 0.62, "RPBE": 0.79}, "in r²SCAN": {"parts": [{"part": "Si adatom", "height over the top": -0.32, "straight beneath": "Si, 6.1 down", "neighbours": {"Si": "2 at 2.38", "Pd": "1 at 2.44, 1 at 2.55"}}], "other atoms far off any site, with that distance": [["Si", 1.87], ["Si", 1.23], ["Si", 1.17], ["Si", 0.83]]}}, {"form": 21, "energy, eV": {"r²SCAN": 0.99, "PBEsol": 0.95, "RPBE": 0.9}, "in r²SCAN": {"parts": [{"part": "Si adatom", "height over the top": -0.37, "straight beneath": "Si, 6.0 down", "neighbours": {"Pd": "1 at 2.40, 1 at 2.52", "Si": "1 at 2.41, 1 at 2.43"}}], "other atoms far off any site, with that distance": [["Si", 1.64], ["Si", 1.56], ["Si", 1.33], ["Si", 0.86], ["Si", 0.72]]}}, {"form": 22, "energy, eV": {"r²SCAN": 1.1, "PBEsol": 0.84, "RPBE": 0.91}, "in r²SCAN": {"parts": [{"part": "Si adatom", "height over the top": -0.26, "straight beneath": "Si, 6.1 down", "neighbours": {"Si": "1 at 2.40, 1 at 2.42, 1 at 2.77", "Pd": "1 at 2.52, 1 at 2.55"}}], "dumbbell": "Si and Si share Si's site, 2.40 Å apart. Si and Si share Si's site, 3.44 Å apart.", "other atoms far off any site, with that distance": [["Si", 1.65], ["Si", 1.57], ["Si", 0.91]]}}, {"form": 23, "energy, eV": {"r²SCAN": 1.11, "PBEsol": 0.87, "RPBE": 0.92}, "in r²SCAN": {"parts": [{"part": "Si adatom", "height over the top": -0.27, "straight beneath": "Si, 6.1 down", "neighbours": {"Si": "1 at 2.36, 1 at 2.45", "Pd": "1 at 2.42, 1 at 2.59"}}], "other atoms far off any site, with that distance": [["Si", 1.59], ["Si", 1.17], ["Si", 1.02]]}}, {"form": 24, "energy, eV": {"r²SCAN": 1.16, "PBEsol": 0.96, "RPBE": 0.94}, "in r²SCAN": {"parts": [{"part": "Si adatom", "height over the top": 0.88, "straight beneath": "no atom", "neighbours": {"Si": "1 at 2.34, 1 at 2.36, 1 at 2.58", "Pd": "1 at 2.69"}}], "other atoms far off any site, with that distance": [["Si", 0.73], ["Si", 0.62]]}}, {"form": 25, "energy, eV": {"r²SCAN": 1.35, "PBEsol": 1.28, "RPBE": 1.16}, "in r²SCAN": {"parts": [{"part": "Si adatom", "height over the top": 0.63, "straight beneath": "no atom", "neighbours": {"Si": "1 at 2.35, 2 at 2.48", "Pd": "1 at 2.65"}}]}}], "hops, with energies likewise": [{"hop": 1, "from form": 4, "to form": 2, "moves": ["Si goes 1.28 Å"], "saddle, eV": {"r²SCAN": 0.16, "PBEsol": 0.25, "RPBE": 0.19}}, {"hop": 2, "from form": 5, "to form": 4, "moves": ["Si goes 1.6 Å, from Si's site to off the sites"], "saddle, eV": {"r²SCAN": 0.52, "PBEsol": 0.62, "RPBE": 0.46}, "r²SCAN Vineyard prefactor from form 1, THz": 2.9}, {"hop": 3, "from form": 2, "to form": 7, "moves": ["Si goes 1.48 Å, from off the sites to Si's site"], "saddle, eV": {"r²SCAN": 0.56, "PBEsol": 0.48, "RPBE": 0.44}}, {"hop": 4, "from form": 5, "to form": 2, "moves": ["Si goes 2.0 Å, from Si's site to off the sites", "Si goes 1.97 Å, from Si's site to Si's site", "Si goes 1.43 Å, from Si's site to off the sites", "Si swings aside and back"], "saddle, eV": {"r²SCAN": 0.76, "PBEsol": 0.61, "RPBE": 0.64}, "r²SCAN Vineyard prefactor from form 1, THz": 33.0}, {"hop": 5, "from form": 12, "to form": 15, "moves": ["Si goes 1.19 Å", "Si goes 0.89 Å, from off the sites to Si's site"], "saddle, eV": {"r²SCAN": 0.8, "PBEsol": 0.51, "RPBE": 0.69}}, {"hop": 6, "from form": 7, "to form": 5, "moves": ["Si goes 1.81 Å, from off the sites to Si's site"], "saddle, eV": {"r²SCAN": 0.85, "PBEsol": 0.86, "RPBE": 0.7}, "r²SCAN Vineyard prefactor from form 1, THz": 48.0}, {"hop": 7, "from form": 5, "to form": 1, "moves": ["Si goes 1.92 Å, from Si's site to off the sites", "Si goes 1.34 Å, from Si's site to off the sites", "Si goes 1.13 Å, from Si's site to off the sites", "Si goes 1.1 Å, from Si's site to off the sites"], "saddle, eV": {"r²SCAN": 0.87, "PBEsol": 0.99, "RPBE": 0.78}}, {"hop": 8, "from form": 14, "to form": 5, "moves": ["Si goes 1.82 Å", "Si goes 1.28 Å, from off the sites to Si's site"], "saddle, eV": {"r²SCAN": 0.88, "PBEsol": 0.85, "RPBE": 0.7}}, {"hop": 9, "from form": 6, "to form": 5, "moves": ["Si goes 1.75 Å, from off the sites to Si's site", "Si goes 1.51 Å, from off the sites to Si's site"], "saddle, eV": {"r²SCAN": 0.87, "PBEsol": 0.95, "RPBE": 0.77}, "r²SCAN Vineyard prefactor from form 1, THz": 5.4}, {"hop": 10, "from form": 2, "to form": 14, "moves": ["Si goes 2.14 Å, from off the sites to Si's site", "Si goes 1.77 Å, from Si's site to off the sites"], "saddle, eV": {"r²SCAN": 0.96, "PBEsol": 0.94, "RPBE": 0.82}, "note": "To within 0.15 Å, its saddle is also that of hop 11, and they share its rate in the diffusion."}, {"hop": 11, "from form": 1, "to form": 14, "moves": ["Si goes 1.8 Å, from off the sites to Si's site", "Si goes 1.03 Å"], "saddle, eV": {"r²SCAN": 0.96, "PBEsol": 0.94, "RPBE": 0.82}, "note": "To within 0.15 Å, its saddle is also that of hop 10, and they share its rate in the diffusion."}, {"hop": 12, "from form": 18, "to form": 8, "moves": ["Si goes 2.07 Å, from off the sites to Si's site", "Si goes 1.73 Å, from Si's site to off the sites"], "saddle, eV": {"r²SCAN": 0.98, "PBEsol": 0.82, "RPBE": 0.86}}, {"hop": 13, "from form": 11, "to form": 9, "moves": ["Si goes 1.8 Å", "Si goes 1.47 Å, from off the sites to Si's site"], "saddle, eV": {"r²SCAN": 0.97, "PBEsol": 0.91, "RPBE": 0.87}}, {"hop": 14, "from form": 10, "to form": 17, "moves": ["Si goes 1.55 Å, from Si's site to off the sites"], "saddle, eV": {"r²SCAN": 1.02, "PBEsol": 0.76, "RPBE": 0.92}, "r²SCAN Vineyard prefactor from form 1, THz": 27.0}, {"hop": 15, "from form": 8, "to form": 13, "moves": ["Si goes 1.46 Å", "Si goes 1.37 Å"], "saddle, eV": {"r²SCAN": 0.99, "PBEsol": 0.86, "RPBE": 0.86}, "r²SCAN Vineyard prefactor from form 1, THz": 6.9}, {"hop": 16, "from form": 14, "to form": 18, "moves": ["Si goes 1.68 Å"], "saddle, eV": {"r²SCAN": 1.03, "PBEsol": 0.87, "RPBE": 0.87}, "r²SCAN Vineyard prefactor from form 1, THz": 7.8}, {"hop": 17, "from form": 9, "to form": 20, "moves": ["Si goes 1.62 Å, from Si's site to off the sites"], "saddle, eV": {"r²SCAN": 1.05, "PBEsol": 0.78, "RPBE": 0.93}}, {"hop": 18, "from form": 17, "to form": 16, "moves": ["Si goes 1.47 Å, from off the sites to Si's site"], "saddle, eV": {"r²SCAN": 1.02, "PBEsol": 0.76, "RPBE": 0.94}, "r²SCAN Vineyard prefactor from form 1, THz": 8.5}, {"hop": 19, "from form": 9, "to form": 10, "moves": ["Si goes 1.58 Å"], "saddle, eV": {"r²SCAN": 1.03, "PBEsol": 0.83, "RPBE": 0.92}, "r²SCAN Vineyard prefactor from form 1, THz": 23.0}, {"hop": 20, "from form": 21, "to form": 15, "moves": ["Si goes 1.67 Å, from off the sites to Si's site"], "saddle, eV": {"r²SCAN": 1.1, "PBEsol": 0.92, "RPBE": 0.98}, "r²SCAN Vineyard prefactor from form 1, THz": 16.0}, {"hop": 21, "from form": 20, "to form": 19, "moves": ["Si goes 1.79 Å, from off the sites to Si's site"], "saddle, eV": {"r²SCAN": 1.18, "PBEsol": 0.92, "RPBE": 0.96}, "r²SCAN Vineyard prefactor from form 1, THz": 240.0}, {"hop": 22, "from form": 15, "to form": 6, "moves": ["Si goes 2.03 Å"], "saddle, eV": {"r²SCAN": 1.16, "PBEsol": 0.88, "RPBE": 0.99}, "r²SCAN Vineyard prefactor from form 1, THz": 200.0}, {"hop": 23, "from form": 16, "to form": 12, "moves": ["Si goes 2.23 Å"], "saddle, eV": {"r²SCAN": 1.15, "PBEsol": 0.66, "RPBE": 1.0}, "r²SCAN Vineyard prefactor from form 1, THz": 44.0}, {"hop": 24, "from form": 13, "to form": 9, "moves": ["Si goes 2.52 Å"], "saddle, eV": {"r²SCAN": 1.18, "PBEsol": 0.98, "RPBE": 1.01}, "r²SCAN Vineyard prefactor from form 1, THz": 11.0}, {"hop": 25, "from form": 14, "to form": 24, "moves": ["Si goes 1.59 Å, from off the sites to Si's site", "Si goes 1.54 Å", "Si goes 1.22 Å, from off the sites to Si's site"], "saddle, eV": {"r²SCAN": 1.2, "PBEsol": 1.05, "RPBE": 0.96}}, {"hop": 26, "from form": 22, "to form": 5, "moves": ["Si goes 2.08 Å, from off the sites to Si's site", "Si goes 1.63 Å", "Si goes 1.6 Å, from off the sites to Si's site"], "saddle, eV": {"r²SCAN": 1.24, "PBEsol": 1.03, "RPBE": 1.04}, "r²SCAN Vineyard prefactor from form 1, THz": 530.0}, {"hop": 27, "from form": 9, "to form": 22, "moves": ["Si goes 2.31 Å"], "saddle, eV": {"r²SCAN": 1.25, "PBEsol": 0.91, "RPBE": 1.07}, "r²SCAN Vineyard prefactor from form 1, THz": 410.0}, {"hop": 28, "from form": 23, "to form": 21, "moves": ["Si goes 1.44 Å"], "saddle, eV": {"r²SCAN": 1.36, "PBEsol": 1.06, "RPBE": 1.17}, "r²SCAN Vineyard prefactor from form 1, THz": 130.0}, {"hop": 29, "from form": 25, "to form": 24, "moves": ["Si goes 0.83 Å", "Si goes 0.69 Å", "Si goes 0.62 Å", "Si goes 0.58 Å"], "saddle, eV": {"r²SCAN": 1.4, "PBEsol": 1.19, "RPBE": 1.16}}, {"hop": 30, "from form": 19, "to form": 23, "moves": ["Si goes 1.81 Å, from off the sites to Si's site"], "saddle, eV": {"r²SCAN": 1.41, "PBEsol": 1.12, "RPBE": 1.16}, "r²SCAN Vineyard prefactor from form 1, THz": 320.0}], "directions": {"along [010]": {"the hops in one period of r²SCAN's route, each in some orientation and sense": [4, 1, 2], "limiting hop": {"r²SCAN": 4, "PBEsol": 2, "RPBE": 4}, "migration barrier, eV": {"r²SCAN": 0.76, "PBEsol": 0.62, "RPBE": 0.64, "spread": "0.14 eV, or 21% of their mean size"}, "limiting saddle, in r²SCAN": {"moving atoms": [{"element": "Si", "off the straight line": 0.05, "neighbours": {"Pd": "1 at 2.36, 1 at 2.44, 1 at 2.90", "Si": "1 at 2.44, 1 at 2.46, 1 at 2.59"}, "Bader charge": 0.19}, {"element": "Si", "off the straight line": 0.92, "neighbours": {"Si": "2 at 2.44, 1 at 2.49", "Pd": "1 at 2.80"}, "Bader charge": 0.21}, {"element": "Si", "off the straight line": 0.3, "neighbours": {"Si": "1 at 2.36, 1 at 2.44, 1 at 2.46, 1 at 2.73", "Pd": "1 at 2.41, 1 at 2.95"}, "Bader charge": 0.09}, {"element": "Si", "off the straight line": 0.12, "neighbours": {"Si": "1 at 2.30, 1 at 2.49, 1 at 2.73", "Pd": "1 at 2.41, 1 at 2.48, 1 at 2.58, 1 at 2.66"}, "Bader charge": 0.33}], "structure": {"elements, in order": "Si48Pd48Si65Pd48", "positions": [[14.6627, -6.5655, 6.5], [18.1128, -6.5655, 6.5], [14.6627, -9.3571, 8.6793], [4.3126, 1.8093, 8.6793], [16.3877, -7.3925, 9.5653], [6.0376, 3.7739, 9.5653], [7.7626, -0.9823, 6.5], [11.2127, -0.9823, 6.5], [7.7626, -3.7739, 8.6793], [11.2127, -3.7739, 8.6793], [9.4876, -1.8093, 9.5653], [12.9377, -1.8093, 9.5653], [7.7626, 4.6009, 6.5], [11.2127, 4.6009, 6.5], [7.7626, 1.8093, 8.6793], [11.2127, 1.8093, 8.6793], [9.4876, 3.7739, 9.5653], [12.9377, 3.7739, 9.5653], [21.5627, -0.9823, 6.5], [25.0128, -0.9823, 6.5], [21.5627, -3.7739, 8.6793], [11.2127, 7.3925, 8.6793], [23.2877, -1.8093, 9.5653], [12.9377, 9.3571, 9.5653], [14.6627, -0.9823, 6.5], [18.1128, -0.9823, 6.5], [14.6627, -3.7739, 8.6793], [18.1128, -3.7739, 8.6793], [16.3877, -1.8093, 9.5653], [19.8378, -1.8093, 9.5653], [14.6627, 4.6009, 6.5], [18.1128, 4.6009, 6.5], [14.6627, 1.8093, 8.6793], [18.1128, 1.8093, 8.6793], [16.3877, 3.7739, 9.5653], [19.8378, 3.7739, 9.5653], [14.6627, 10.1841, 6.5], [4.3126, -0.9823, 6.5], [14.6627, 7.3925, 8.6793], [18.1128, 7.3925, 8.6793], [2.5875, -1.8093, 9.5653], [6.0376, -1.8093, 9.5653], [21.5627, 4.6009, 6.5], [11.2127, -6.5655, 6.5], [21.5627, 1.8093, 8.6793], [25.0128, 1.8093, 8.6793], [9.4876, -7.3925, 9.5653], [12.9377, -7.3925, 9.5653], [16.3877, -8.3583, 7.2284], [6.0376, 2.8081, 7.2284], [2.5875, 0.0165, 7.9509], [6.0376, 0.0165, 7.9509], [0.8625, -0.0165, 10.2937], [4.3126, -0.0165, 10.2937], [9.4876, -2.7751, 7.2284], [12.9377, -2.7751, 7.2284], [9.4876, -5.5667, 7.9509], [12.9377, -5.5667, 7.9509], [7.7626, -5.5997, 10.2937], [11.2127, -5.5997, 10.2937], [9.4876, 2.8081, 7.2284], [12.9377, 2.8081, 7.2284], [9.4876, 0.0165, 7.9509], [12.9377, 0.0165, 7.9509], [7.7626, -0.0165, 10.2937], [11.2127, -0.0165, 10.2937], [23.2877, -2.7751, 7.2284], [12.9377, 8.3913, 7.2284], [9.4876, 5.5997, 7.9509], [12.9377, 5.5997, 7.9509], [7.7626, 5.5667, 10.2937], [11.2127, 5.5667, 10.2937], [16.3877, -2.7751, 7.2284], [19.8378, -2.7751, 7.2284], [16.3877, -5.5667, 7.9509], [19.8378, -5.5667, 7.9509], [14.6627, -5.5997, 10.2937], [18.1128, -5.5997, 10.2937], [16.3877, 2.8081, 7.2284], [19.8378, 2.8081, 7.2284], [16.3877, 0.0165, 7.9509], [19.8378, 0.0165, 7.9509], [14.6627, -0.0165, 10.2937], [18.1128, -0.0165, 10.2937], [16.3877, 8.3913, 7.2284], [6.0376, -2.7751, 7.2284], [16.3877, 5.5997, 7.9509], [19.8378, 5.5997, 7.9509], [14.6627, 5.5667, 10.2937], [18.1128, 5.5667, 10.2937], [23.2877, 2.8081, 7.2284], [12.9377, -8.3583, 7.2284], [23.2877, 0.0165, 7.9509], [26.7378, 0.0165, 7.9509], [21.5627, -0.0165, 10.2937], [25.0128, -0.0165, 10.2937], [2.5744, 0.9916, 11.785], [6.0227, 0.966, 11.7319], [14.6921, -6.5371, 12.7674], [18.0529, -6.6781, 12.5826], [0.8004, 0.0946, 16.1568], [4.4166, 1.7866, 14.8423], [14.5133, -7.8382, 15.3275], [5.9439, 1.1052, 16.6805], [9.4781, -4.585, 11.7913], [12.9502, -4.6205, 11.7366], [7.7787, -0.919, 12.5907], [11.2389, -1.1057, 12.6481], [7.8753, -5.197, 15.5701], [11.1816, -3.7113, 14.7015], [7.7862, -1.5068, 15.0157], [13.1671, -3.8511, 15.9164], [9.4884, 0.9827, 11.7736], [12.9462, 0.9467, 11.7488], [7.7822, 4.5993, 12.7302], [11.1855, 4.4261, 12.6995], [7.8717, 1.0812, 15.1818], [11.2498, 1.8386, 14.6699], [6.6427, 3.1774, 15.5945], [13.2009, 1.7859, 15.9373], [9.4734, 6.5572, 11.8182], [12.9199, 6.5496, 11.7516], [21.5671, -0.9815, 12.6942], [25.074, -1.0589, 12.6767], [7.7785, 5.2452, 15.6117], [11.1501, 7.3289, 14.7436], [21.4292, -2.1581, 15.098], [13.2028, 7.4825, 15.8308], [16.3655, -4.5821, 11.7922], [19.8471, -4.6417, 11.7526], [14.7389, -0.936, 12.7068], [18.1336, -1.108, 12.6383], [14.7435, -5.5663, 15.4704], [18.0974, -3.772, 14.7995], [14.5381, -2.1065, 15.093], [20.1304, -3.9922, 15.9096], [16.3754, 1.0069, 11.7915], [19.8388, 0.9604, 11.7473], [14.7461, 4.6744, 12.7044], [18.1543, 4.468, 12.6656], [14.8249, 0.0929, 15.6075], [18.0958, 1.8655, 14.7318], [14.5342, 3.5526, 15.1029], [20.1063, 1.8677, 15.8742], [16.3877, 6.5848, 11.7956], [6.0337, -4.5835, 11.746], [14.6609, 10.1776, 12.597], [4.271, -1.0661, 12.709], [14.8079, 5.7673, 15.5594], [18.1398, 7.4651, 14.7374], [14.6159, 9.2609, 15.0449], [6.3944, -3.3625, 15.8117], [23.2664, 0.9809, 11.785], [12.9468, -10.1727, 11.7597], [21.6008, 4.6738, 12.6628], [11.1816, -6.747, 12.6675], [21.6522, 0.0714, 15.6048], [24.9197, 1.8013, 14.6071], [21.4112, 3.7228, 15.0889], [12.8946, -9.3966, 16.02], [2.4112, 1.845, 15.97], [14.6842, -8.3881, 11.0029], [4.2733, 2.738, 10.9885], [16.3294, -8.334, 13.424], [6.0554, 2.8188, 13.2887], [2.5733, 0.0454, 14.0359], [5.9382, 0.0868, 14.069], [7.7794, -2.8191, 10.9809], [11.2025, -2.8449, 11.0046], [9.4026, -2.6893, 13.39], [13.0189, -2.7592, 13.2875], [9.7197, -5.4834, 14.0643], [12.7279, -5.5421, 13.9731], [7.7719, 2.7757, 10.9984], [11.2255, 2.7461, 10.9982], [9.4177, 2.7728, 13.4063], [13.0634, 2.8102, 13.2811], [9.702, 0.0491, 14.1002], [12.8379, 0.0152, 14.0126], [21.5918, -2.8239, 11.0027], [11.1782, 8.3395, 11.0287], [23.2077, -2.7505, 13.4596], [12.973, 8.3946, 13.3131], [9.6192, 5.5716, 14.0761], [12.8157, 5.5943, 13.9922], [14.7078, -2.8171, 11.0034], [18.0885, -2.8454, 11.0086], [16.3338, -2.7012, 13.4567], [19.8849, -2.7964, 13.3079], [16.6224, -5.4895, 14.0315], [19.6382, -5.6395, 13.9956], [14.7093, 2.7744, 10.9888], [18.0937, 2.7484, 11.0148], [16.2966, 2.8889, 13.4477], [19.9402, 2.8214, 13.2973], [16.6428, 0.0983, 14.0365], [19.707, 0.0275, 14.0034], [14.6756, 8.3303, 10.9993], [4.3099, -2.8145, 11.0277], [16.3238, 8.451, 13.4314], [6.1593, -2.7201, 13.3113], [16.6778, 5.6879, 14.0677], [19.7338, 5.6653, 14.0035], [21.5852, 2.7669, 10.982], [11.1862, -8.4285, 11.0085], [23.1193, 2.8703, 13.4219], [13.022, -8.3514, 13.3496], [23.4434, 0.0472, 14.0056], [26.7686, 0.0273, 14.0324]]}}}, "across [010]": {"the hops in one period of r²SCAN's route, each in some orientation and sense": [24, 19, 14, 18, 23, 5, 22, 9, 8, 16, 12, 15], "limiting hop": {"r²SCAN": 24, "PBEsol": 24, "RPBE": 24}, "migration barrier, eV": {"r²SCAN": 1.18, "PBEsol": 0.98, "RPBE": 1.01, "spread": "0.19 eV, or 18% of their mean size"}, "form 1 isn't on this route, whose barrier from its own lowest form is, in eV": {"r²SCAN": 0.96, "PBEsol": 0.73, "RPBE": 0.87}, "limiting saddle, in r²SCAN": {"moving atoms": [{"element": "Si", "off the straight line": 0.11, "neighbours": {"Si": "1 at 2.37, 1 at 2.41, 1 at 2.67"}, "Bader charge": 0.22}], "structure": {"elements, in order": "Si48Pd48Si65Pd48", "positions": [[14.6627, -6.5655, 6.5], [18.1128, -6.5655, 6.5], [14.6627, -9.3571, 8.6793], [4.3126, 1.8093, 8.6793], [16.3877, -7.3925, 9.5653], [6.0376, 3.7739, 9.5653], [7.7626, -0.9823, 6.5], [11.2127, -0.9823, 6.5], [7.7626, -3.7739, 8.6793], [11.2127, -3.7739, 8.6793], [9.4876, -1.8093, 9.5653], [12.9377, -1.8093, 9.5653], [7.7626, 4.6009, 6.5], [11.2127, 4.6009, 6.5], [7.7626, 1.8093, 8.6793], [11.2127, 1.8093, 8.6793], [9.4876, 3.7739, 9.5653], [12.9377, 3.7739, 9.5653], [21.5627, -0.9823, 6.5], [25.0128, -0.9823, 6.5], [21.5627, -3.7739, 8.6793], [11.2127, 7.3925, 8.6793], [23.2877, -1.8093, 9.5653], [12.9377, 9.3571, 9.5653], [14.6627, -0.9823, 6.5], [18.1128, -0.9823, 6.5], [14.6627, -3.7739, 8.6793], [18.1128, -3.7739, 8.6793], [16.3877, -1.8093, 9.5653], [19.8378, -1.8093, 9.5653], [14.6627, 4.6009, 6.5], [18.1128, 4.6009, 6.5], [14.6627, 1.8093, 8.6793], [18.1128, 1.8093, 8.6793], [16.3877, 3.7739, 9.5653], [19.8378, 3.7739, 9.5653], [14.6627, 10.1841, 6.5], [4.3126, -0.9823, 6.5], [14.6627, 7.3925, 8.6793], [18.1128, 7.3925, 8.6793], [2.5875, -1.8093, 9.5653], [6.0376, -1.8093, 9.5653], [21.5627, 4.6009, 6.5], [11.2127, -6.5655, 6.5], [21.5627, 1.8093, 8.6793], [25.0128, 1.8093, 8.6793], [9.4876, -7.3925, 9.5653], [12.9377, -7.3925, 9.5653], [16.3877, -8.3583, 7.2284], [6.0376, 2.8081, 7.2284], [2.5875, 0.0165, 7.9509], [6.0376, 0.0165, 7.9509], [0.8625, -0.0165, 10.2937], [4.3126, -0.0165, 10.2937], [9.4876, -2.7751, 7.2284], [12.9377, -2.7751, 7.2284], [9.4876, -5.5667, 7.9509], [12.9377, -5.5667, 7.9509], [7.7626, -5.5997, 10.2937], [11.2127, -5.5997, 10.2937], [9.4876, 2.8081, 7.2284], [12.9377, 2.8081, 7.2284], [9.4876, 0.0165, 7.9509], [12.9377, 0.0165, 7.9509], [7.7626, -0.0165, 10.2937], [11.2127, -0.0165, 10.2937], [23.2877, -2.7751, 7.2284], [12.9377, 8.3913, 7.2284], [9.4876, 5.5997, 7.9509], [12.9377, 5.5997, 7.9509], [7.7626, 5.5667, 10.2937], [11.2127, 5.5667, 10.2937], [16.3877, -2.7751, 7.2284], [19.8378, -2.7751, 7.2284], [16.3877, -5.5667, 7.9509], [19.8378, -5.5667, 7.9509], [14.6627, -5.5997, 10.2937], [18.1128, -5.5997, 10.2937], [16.3877, 2.8081, 7.2284], [19.8378, 2.8081, 7.2284], [16.3877, 0.0165, 7.9509], [19.8378, 0.0165, 7.9509], [14.6627, -0.0165, 10.2937], [18.1128, -0.0165, 10.2937], [16.3877, 8.3913, 7.2284], [6.0376, -2.7751, 7.2284], [16.3877, 5.5997, 7.9509], [19.8378, 5.5997, 7.9509], [14.6627, 5.5667, 10.2937], [18.1128, 5.5667, 10.2937], [23.2877, 2.8081, 7.2284], [12.9377, -8.3583, 7.2284], [23.2877, 0.0165, 7.9509], [26.7378, 0.0165, 7.9509], [21.5627, -0.0165, 10.2937], [25.0128, -0.0165, 10.2937], [2.5885, 0.9699, 11.7822], [6.0246, 0.9539, 11.7493], [14.6938, -6.5147, 12.683], [18.098, -6.6634, 12.6325], [0.6333, 0.0519, 16.3553], [4.3114, 1.6133, 14.7142], [6.2824, 1.7366, 15.9568], [9.4697, -4.5802, 11.7925], [12.9374, -4.6144, 11.7441], [7.873, -0.9605, 12.6569], [11.2366, -1.0999, 12.6519], [7.8998, -5.4682, 15.6083], [11.1967, -3.7439, 14.762], [7.6343, -2.0359, 15.0613], [13.1987, -3.7701, 15.9892], [9.4762, 0.9991, 11.7918], [12.9396, 0.9602, 11.7483], [7.8168, 4.6347, 12.7144], [11.2328, 4.4785, 12.649], [7.9638, 0.1073, 15.7288], [11.1926, 1.8357, 14.7259], [7.5948, 3.4788, 15.0801], [13.186, 1.8045, 15.9121], [9.4739, 6.5936, 11.8036], [12.9318, 6.5499, 11.7424], [21.6539, -0.9279, 12.7314], [25.0802, -1.0722, 12.6845], [7.9021, 5.6735, 15.5956], [11.2118, 7.4171, 14.7593], [21.4325, -2.0638, 15.0766], [13.2737, 7.5229, 15.8116], [16.3675, -4.6069, 11.8226], [19.8369, -4.626, 11.7537], [14.7289, -0.9525, 12.7076], [18.1428, -1.1018, 12.6351], [14.5971, -5.597, 15.5484], [18.0586, -3.8334, 14.7519], [14.5342, -2.0645, 15.0947], [20.0751, -3.8061, 15.9072], [16.3707, 0.9905, 11.795], [19.8461, 0.9575, 11.7477], [14.7213, 4.6541, 12.6912], [18.1414, 4.4688, 12.6436], [14.821, 0.1272, 15.6102], [18.0885, 1.8459, 14.712], [14.5234, 3.5619, 15.0843], [20.0681, 1.7811, 15.9161], [16.3876, 6.5823, 11.7911], [6.034, -4.6095, 11.7441], [14.6249, 10.1857, 12.5754], [4.2729, -1.0369, 12.7262], [14.8162, 5.7623, 15.5826], [18.0923, 7.4238, 14.7064], [14.5942, 9.3536, 15.034], [6.2793, -3.7786, 15.904], [23.2757, 0.9905, 11.8223], [12.923, -10.218, 11.7273], [21.6167, 4.6445, 12.7031], [11.1464, -6.6812, 12.5847], [21.7283, 0.1313, 15.6061], [25.1287, 1.9257, 14.7835], [21.4525, 3.4986, 15.0936], [1.7412, 3.5436, 16.3291], [-0.8216, 3.5991, 15.5796], [0.808, 1.8498, 14.8853], [14.717, -8.3848, 10.9807], [4.2965, 2.7505, 10.9917], [16.3723, -8.3816, 13.4287], [6.0294, 2.7901, 13.3011], [2.5041, 0.0438, 14.0811], [6.0518, -0.0093, 13.9891], [7.7934, -2.8216, 10.998], [11.1957, -2.8364, 11.0106], [9.424, -2.714, 13.4478], [12.9933, -2.7857, 13.3146], [9.7254, -5.4926, 14.0589], [12.7107, -5.6204, 14.0184], [7.7833, 2.7725, 11.008], [11.1934, 2.7427, 11.011], [9.4043, 2.8681, 13.4421], [13.0056, 2.8167, 13.2939], [9.7245, 0.0808, 14.0501], [12.8452, 0.0238, 14.0036], [21.5922, -2.8098, 11.0206], [11.1885, 8.3423, 11.0207], [23.2405, -2.6852, 13.4631], [13.0189, 8.4062, 13.2833], [9.7379, 5.676, 14.0479], [12.8334, 5.6183, 13.9989], [14.6912, -2.8153, 11.0084], [18.0826, -2.844, 11.0151], [16.3064, -2.7518, 13.4691], [19.8511, -2.7906, 13.3178], [16.5216, -5.5852, 14.0943], [19.7113, -5.5916, 14.0056], [14.6897, 2.7687, 10.997], [18.0918, 2.7397, 11.0109], [16.2913, 2.8695, 13.4397], [19.9149, 2.8106, 13.295], [16.643, 0.0688, 14.0397], [19.7424, 0.021, 14.0025], [14.6899, 8.3284, 10.9797], [4.2939, -2.8121, 11.0175], [16.3196, 8.4661, 13.408], [6.082, -2.7578, 13.2841], [16.6442, 5.6638, 14.0429], [19.7288, 5.6075, 14.0022], [21.5892, 2.7667, 10.9949], [11.1704, -8.4289, 10.9861], [23.2207, 2.8728, 13.4483], [13.0293, -8.3313, 13.182], [23.5962, 0.1367, 14.0949], [26.7097, 0.0742, 14.0683]]}}}}, "in a cell of 104 sites, which isn't used": {"effective formation energy, eV": {"r²SCAN": -0.78, "PBEsol": -0.59, "RPBE": -0.63}, "migration barrier, eV": {"along [010]": {"r²SCAN": 0.78, "PBEsol": 0.8, "RPBE": 0.65}, "across [010]": {"r²SCAN": 1.57, "PBEsol": 1.6, "RPBE": 1.39}}}, "for reference, copper's adatom on (111), calculated alike": {"migration barrier, eV": {"r²SCAN": 0.05, "PBEsol": 0.05, "RPBE": 0.05}, "activation energy, with its formation, eV": {"r²SCAN": 0.94, "PBEsol": 0.99, "RPBE": 0.75}}, "doubts": ["No wider cell was run, for its cost.", "Some of these results are doubtful; see the notes after them."], "notes_on_the_results": {"doubts": ["The potential's search left paths untried or unsettled that might be lower.", "Its lowest form, or one on its route, disturbs atoms half a cell apart, and so feels its own image. A larger cell could change its energies by more than in our tests. ", "From r²SCAN with 104 sites to r²SCAN with the 208 that are used, its barrier across [010] goes from 1.57 to 1.18 eV. That may come from the cell, or from a form or route that one search missed.", "In r²SCAN the Si adatom on (001) forms for under 0.15 eV, so in equilibrium this face wouldn't stay in this form.", "In r²SCAN the Si vacancy on (001) forms for under 0.15 eV, so in equilibrium this face wouldn't stay in this form."]}, "run_times": ["r²SCAN relaxation of the crystal, and its stresses in each functional, in the DFT code (8 atoms): 150 s on 16 vCPUs (AMD EPYC).", "r²SCAN relaxation of the clean face in the DFT code (26 atoms): 16 s on 16 vCPUs (AMD EPYC).", "r²SCAN relaxation, 65 runs (104 to 209 atoms): 10 to 25 s each on one H100.", "r²SCAN single point, with a search for lower electronic states, in the DFT code, 101 runs (104 to 209 atoms): 24 to 133 s each on one H100.", "PBEsol single point, with a search for lower electronic states, in the DFT code, 101 runs (104 to 209 atoms): 15 to 45 s each on one H100.", "RPBE single point, with a search for lower electronic states, in the DFT code, 101 runs (104 to 209 atoms): 16 to 35 s each on one H100.", "r²SCAN vibrations in the DFT code, 3 runs (104 to 208 atoms): 106 to 416 s each on one H100.", "search for forms and paths on a learned potential, 3 runs (105 to 209 atoms): 7,331 to 20,493 s each on 16 vCPUs (AMD EPYC 9755, Intel Xeon, Intel Xeon 6975P-C).", "r²SCAN single points on proposed structures in the DFT code, 31 runs (105 to 209 atoms): 11 to 28 s each on one H100.", "r²SCAN climbing-image elastic band in the DFT code, 68 runs (105 to 209 atoms): 22 to 112 s each on one H100.", "r²SCAN vibrations, for some of the atoms, in the DFT code, 78 runs (105 to 209 atoms): 97 to 462 s each on one H100.", "search for forms and paths on a learned potential (157 atoms): 10,536 s on 32 vCPUs (AMD EPYC 9755)."]}